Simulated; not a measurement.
{"formula": "Pb(BF4)2", "space_group": "C2/m", "property": "spin–orbit splittings at the band edges", "method": {"name": "r²SCAN with spin–orbit coupling", "program": "dft", "known_error": "In our tests on 11 semiconductors with no atom heavier than tellurium, r²SCAN's split-off energies were typically 5% under the measured ones (in Carrier and Wei, arXiv:cond-mat/0403409), while its gaps are usually too narrow, and its spin splittings have had only one test against measurement (Sakano et al., arXiv:1205.3005)."}, "notes": ["The bands, and so the gap, were made self-consistent with spin–orbit coupling, with no atom moved.", "The crystal has an inversion, which with time reversal keeps every level twofold, so no band's spins are split.", "Coordinates of k are in the reciprocal axes of the conventional cell.", "The remaining notes are on the crystal's structure and ground state.", "Without spin–orbit coupling, the gap in r²SCAN of a halide of Tl or Pb is typically about 10% too narrow.", "With spin–orbit coupling a gap in r²SCAN is usually too narrow, so it needn't be nearer the real one than the gap without."], "values": {"r²SCAN_gap_without_the_coupling_eV": 6.49, "r²SCAN_gap_with_the_coupling_eV": 5.78, "valence_top_at": "near k = (0.48, 0.5, 0.01)", "conduction_bottom_at": "zone-boundary point k = (0, 0, 0.5)", "valence_spin_splitting_meV": 0, "valence_spin_splitting_coefficient_α_eV_Å": 0, "conduction_spin_splitting_meV": 0, "conduction_spin_splitting_coefficient_α_eV_Å": 0}, "structure": {"cell": {"a": 12.091, "b": 4.92, "c": 4.676, "beta": 111.8}, "sites": [["Pb", "2a", 0, 0, 0], ["B", "4i", 0.347, 0, 0.3981], ["F", "4i", 0.2238, 0, 0.318], ["F", "4i", 0.4036, 0, 0.7235], ["F", "8j", 0.1177, 0.2665, 0.7154]], "relaxed_in": "r²SCAN", "starting_structure": "a calculated one, made by putting other elements into a structure from the Materials Project or the Crystallography Open Database and relaxing it with the learned potential PET-OMat"}, "ground_state": {"method": "r²SCAN", "program": "dft", "energy_above_hull_meV_per_atom": 0, "magnetic_order": "none"}, "notes_on_the_results": {"notes": ["Without the coupling, the conduction edge at the zone-boundary point k = (0, 0, 0.5) has three levels within 2.26 eV. With it, the second pair of levels there lies 2.19 eV higher than the first, and the third 3.36 eV higher. The closest fit to one threefold level has a split-off energy of 2.12 eV. That doesn't count as a value, since levels so far apart may be unrelated, and fit by chance.", "Without the coupling, the valence edge isn't a threefold level that lies clear of the other bands, so it gets no split-off energy."]}, "run_times": {"this_property": ["r²SCAN+SOC single point with band energies (11 atoms, 75 k-points, with a search for the band edges over many further k-points): 6 s on 16 vCPUs (AMD EPYC)."]}}